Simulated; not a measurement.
{"material": "Zn₀.₁₂₅Cd₀.₈₇₅S₀.₈₇₅Te₀.₁₂₅/InAs₀.₁₂₅P₀.₈₇₅ on InP(110)", "family": "junctions between semiconductors of different families", "design": {"substrate": "InP", "face": "110", "first": "Zn0.125Cd0.875S0.875Te0.125", "second": "InAs0.125P0.875"}, "junction": "Zn₀.₁₂₅Cd₀.₈₇₅S₀.₈₇₅Te₀.₁₂₅/InAs₀.₁₂₅P₀.₈₇₅ on InP(110)", "substrate": "InP", "face": "110", "method": "VASP. Each layer is strained to the substrate's lattice and relaxed in r²SCAN+rVV10. Its band edges are HSE06's, plus the shift that spin–orbit coupling gives the valence edge in r²SCAN. A superlattice of the two, relaxed in r²SCAN, lines them up. An alloy's conduction edge is the centre of its lowest unfolded valley. Its valence edge comes from the centre of its cell's three top levels, split again by the standard three-band formula, with its parents' calculated splitting under this strain and the cell's own strength of spin–orbit coupling.", "check_against_measurements": {"summary": "Against 14 measured junctions between families, the barrier for holes missed by 0.38 eV on average and by up to 0.75. Ten have germanium or its tin alloy as one side, six of them from one laboratory, and all ten steps came out too large in size. Only two join a III–V to a II–VI, and both came out about 0.2 eV too small. The other two, with silicon and copper chloride, came out 0.6 eV too small, and silicon-rich layers were left out of these rules after that was seen. Ten were measured on (001), where the offset depends on the interface's make-up, and all were calculated on (110). Barriers for electrons missed by 0.34 on average, their changes were no better than predicting none, and the gaps weren't scored.", "properties": {"barrier for holes": {"bar": "missed, with values 0.38 eV off on average against a bar of 0.34, though its error in a change is 0.17 where predicting no change has 0.49", "least_change_taken_as_resolved": "0.65 eV"}}, "failed": {"barrier for electrons": "an error in a change of 0.34 eV, against a bar of 0.17 and 0.33 for predicting no change"}}, "limits": "The atoms are at rest and the interfaces abrupt. Each layer is taken as coherent and uniform, whether or not it could be grown so. This method's gaps are mostly too small, by up to about 0.3 eV in cubic III–V compounds, 0.5 in cubic II–VI ones and 0.9 in ZnO, so it can close a narrow gap that is really open. Real interfaces between families mix and dope each other, which is left out. Against the centre of the top levels in cells of 256 atoms, in r²SCAN without spin–orbit coupling, an alloy's valence edge was mostly within 0.04 eV, but up to 0.12 too low in alloys of very unlike anions, whose highest, partly localised level lay up to 0.18 above it. The small cell also mixes the valleys, so the conduction edge can lie 0.3 eV above the cell's lowest level, and is then uncertain by about 0.1.", "definition": "A barrier is the step in energy that a carrier meets in passing from the first layer into the second, as the mean of the superlattice's two interfaces. For electrons it is the second layer's conduction edge less the first's, and for holes the first layer's valence edge less the second's.", "barriers_eV": {"HSE06": {"electrons": 0.124, "holes": -0.658}, "HSE06 with spin–orbit coupling": {"electrons": 0.124, "holes": -0.571}}, "alignment_as_calculated": "of type II, with electrons in the first layer and holes in the second, whose edges lie 1.12 eV apart, though its smaller barrier is near enough to zero for the method's error to change the type", "first_layer": {"material": "Zn0.125Cd0.875S0.875Te0.125", "cell": "one special quasirandom structure of 32 atoms", "unstrained_a_by_Vegards_law_A": 5.885, "mean_strain_in_plane_percent": 0.0, "strain_along_growth_axis_percent": 0.01, "mean_tensile_stress_in_plane_GPa": 0.2, "mean_bond_lengths_A": {"Cd–S": 2.548, "Cd–Te": 2.759, "Zn–S": 2.376, "Zn–Te": 2.611}, "band_gap_eV": {"HSE06": 1.814, "HSE06 with spin–orbit coupling": 1.69}, "HSE06_valleys_above_conduction_edge_eV": {"Γ": [0.0], "L": [1.81, 1.82, 1.79, 1.77], "X": [2.19, 2.19, 2.12], "Δ": [2.3, 2.3, 2.25]}, "splitting_of_top_two_valence_bands_from_its_parents_under_this_strain_eV": 0.0, "small_cells_own_highest_level_above_the_valence_edge_eV": 0.104, "structure_before_relaxing": {"cell_A": [[8.323, 0.0, 0.0], [0.0, 11.77, 0.0], [0.0, 0.0, 8.323]], "symbols": ["Zn", "S", "Cd", "S", "Cd", "S", "Cd", "S", "Cd", "S", "Zn", "S", "Cd", "S", "Cd", "Te", "Cd", "S", "Cd", "S", "Cd", "S", "Cd", "S", "Cd", "S", "Cd", "S", "Cd", "Te", "Cd", "S"], "positions_A": [[0.0, 0.0, 1.04], [0.0, 1.471, 3.121], [2.081, 2.942, 3.121], [2.081, 4.414, 1.04], [0.0, 0.0, 5.202], [0.0, 1.471, 7.282], [2.081, 2.942, 7.282], [2.081, 4.414, 5.202], [0.0, 5.885, 1.04], [0.0, 7.356, 3.121], [2.081, 8.828, 3.121], [2.081, 10.299, 1.04], [0.0, 5.885, 5.202], [0.0, 7.356, 7.282], [2.081, 8.828, 7.282], [2.081, 10.299, 5.202], [4.161, 0.0, 1.04], [4.161, 1.471, 3.121], [6.242, 2.942, 3.121], [6.242, 4.414, 1.04], [4.161, 0.0, 5.202], [4.161, 1.471, 7.282], [6.242, 2.942, 7.282], [6.242, 4.414, 5.202], [4.161, 5.885, 1.04], [4.161, 7.356, 3.121], [6.242, 8.828, 3.121], [6.242, 10.299, 1.04], [4.161, 5.885, 5.202], [4.161, 7.356, 7.282], [6.242, 8.828, 7.282], [6.242, 10.299, 5.202]]}, "structure_after_relaxing": {"cell_A": [[8.323, 0.0, 0.0], [0.0, 11.77, 0.0], [0.0, 0.0, 8.323]], "symbols": ["Zn", "S", "Cd", "S", "Cd", "S", "Cd", "S", "Cd", "S", "Zn", "S", "Cd", "S", "Cd", "Te", "Cd", "S", "Cd", "S", "Cd", "S", "Cd", "S", "Cd", "S", "Cd", "S", "Cd", "Te", "Cd", "S"], "positions_A": [[0.011, -0.004, 1.079], [-0.018, 1.389, 2.972], [2.039, 2.85, 3.102], [2.04, 4.357, 1.063], [-0.098, 0.169, 5.201], [-0.01, 1.384, 7.45], [2.057, 2.897, 7.299], [2.033, 4.325, 5.173], [0.009, 5.886, 1.059], [0.087, 7.43, 3.08], [2.046, 8.744, 2.964], [1.94, 10.352, 1.203], [0.023, 5.91, 5.147], [-0.041, 7.297, 7.282], [1.917, 8.868, 7.482], [2.07, 10.249, 5.097], [4.138, -0.052, 1.058], [4.184, 1.498, 3.085], [6.289, 2.9, 3.092], [6.279, 4.405, 1.079], [4.28, 0.122, 5.21], [4.184, 1.493, 7.337], [6.277, 2.955, 7.32], [6.282, 4.371, 5.168], [4.145, 5.744, 1.201], [4.055, 7.468, 3.07], [6.253, 8.853, 3.078], [6.379, 10.446, 1.068], [4.131, 5.775, 5.009], [4.206, 7.342, 7.29], [6.413, 9.015, 7.298], [6.272, 10.342, 5.153]]}}, "second_layer": {"material": "InAs0.125P0.875", "cell": "one special quasirandom structure of 32 atoms", "unstrained_a_by_Vegards_law_A": 5.91, "mean_strain_in_plane_percent": -0.42, "strain_along_growth_axis_percent": 0.28, "mean_tensile_stress_in_plane_GPa": -0.6, "mean_bond_lengths_A": {"In–As": 2.606, "In–P": 2.547}, "band_gap_eV": {"HSE06": 1.281, "HSE06 with spin–orbit coupling": 1.244}, "HSE06_valleys_above_conduction_edge_eV": {"Γ": [0.0], "L": [0.87, 0.87, 0.8, 0.8], "X": [1.03, 1.02, 1.0], "Δ": [1.1, 1.09, 1.07]}, "splitting_of_top_two_valence_bands_from_its_parents_under_this_strain_eV": 0.028, "small_cells_own_highest_level_above_the_valence_edge_eV": -0.002, "structure_before_relaxing": {"cell_A": [[8.323, 0.0, 0.0], [0.0, 11.77, 0.0], [0.0, 0.0, 8.379]], "symbols": ["In", "As", "In", "P", "In", "P", "In", "As", "In", "P", "In", "P", "In", "P", "In", "P", "In", "P", "In", "P", "In", "P", "In", "P", "In", "P", "In", "P", "In", "P", "In", "P"], "positions_A": [[0.0, 0.0, 1.047], [0.0, 1.471, 3.142], [2.081, 2.942, 3.142], [2.081, 4.414, 1.047], [0.0, 0.0, 5.237], [0.0, 1.471, 7.332], [2.081, 2.942, 7.332], [2.081, 4.414, 5.237], [0.0, 5.885, 1.047], [0.0, 7.356, 3.142], [2.081, 8.828, 3.142], [2.081, 10.299, 1.047], [0.0, 5.885, 5.237], [0.0, 7.356, 7.332], [2.081, 8.828, 7.332], [2.081, 10.299, 5.237], [4.161, 0.0, 1.047], [4.161, 1.471, 3.142], [6.242, 2.942, 3.142], [6.242, 4.414, 1.047], [4.161, 0.0, 5.237], [4.161, 1.471, 7.332], [6.242, 2.942, 7.332], [6.242, 4.414, 5.237], [4.161, 5.885, 1.047], [4.161, 7.356, 3.142], [6.242, 8.828, 3.142], [6.242, 10.299, 1.047], [4.161, 5.885, 5.237], [4.161, 7.356, 7.332], [6.242, 8.828, 7.332], [6.242, 10.299, 5.237]]}, "structure_after_relaxing": {"cell_A": [[8.323, 0.0, 0.0], [0.0, 11.77, 0.0], [0.0, 0.0, 8.382]], "symbols": ["In", "As", "In", "P", "In", "P", "In", "As", "In", "P", "In", "P", "In", "P", "In", "P", "In", "P", "In", "P", "In", "P", "In", "P", "In", "P", "In", "P", "In", "P", "In", "P"], "positions_A": [[-0.005, -0.045, 1.006], [-0.009, 1.456, 3.138], [2.123, 2.946, 3.101], [2.087, 4.427, 1.038], [0.001, -0.035, 5.281], [-0.009, 1.459, 7.341], [2.083, 2.908, 7.376], [2.086, 4.422, 5.247], [-0.002, 5.89, 1.048], [-0.006, 7.366, 3.134], [2.08, 8.831, 3.143], [2.09, 10.282, 1.041], [-0.042, 5.927, 5.238], [-0.006, 7.365, 7.343], [2.086, 8.821, 7.334], [2.09, 10.283, 5.245], [4.167, -0.008, 1.046], [4.171, 1.452, 3.137], [6.201, 2.983, 3.141], [6.236, 4.423, 1.039], [4.161, 0.002, 5.241], [4.17, 1.456, 7.34], [6.239, 2.946, 7.336], [6.235, 4.42, 5.248], [4.164, 5.899, 1.042], [4.168, 7.366, 3.134], [6.242, 8.84, 3.137], [6.233, 10.283, 1.041], [4.202, 5.936, 5.244], [4.167, 7.365, 7.343], [6.236, 8.831, 7.34], [6.233, 10.284, 5.245]]}}, "superlattice_before_relaxing": {"cell_A": [[8.323, 0.0, 0.0], [0.0, 11.77, 0.0], [0.0, 0.0, 33.41]], "symbols": ["Zn", "S", "Cd", "S", "Cd", "S", "Cd", "S", "Cd", "S", "Zn", "S", "Cd", "S", "Cd", "Te", "Cd", "S", "Cd", "S", "Cd", "S", "Cd", "S", "Cd", "S", "Cd", "S", "Cd", "Te", "Cd", "S", "Zn", "S", "Cd", "S", "Cd", "S", "Cd", "S", "Cd", "S", "Zn", "S", "Cd", "S", "Cd", "Te", "Cd", "S", "Cd", "S", "Cd", "S", "Cd", "S", "Cd", "S", "Cd", "S", "Cd", "Te", "Cd", "S", "In", "As", "In", "P", "In", "P", "In", "As", "In", "P", "In", "P", "In", "P", "In", "P", "In", "P", "In", "P", "In", "P", "In", "P", "In", "P", "In", "P", "In", "P", "In", "P", "In", "As", "In", "P", "In", "P", "In", "As", "In", "P", "In", "P", "In", "P", "In", "P", "In", "P", "In", "P", "In", "P", "In", "P", "In", "P", "In", "P", "In", "P", "In", "P"], "positions_A": [[0.011, 11.766, 1.079], [8.304, 1.389, 2.972], [2.039, 2.85, 3.102], [2.04, 4.357, 1.063], [8.225, 0.169, 5.201], [8.313, 1.384, 7.45], [2.057, 2.897, 7.299], [2.033, 4.325, 5.173], [0.009, 5.886, 1.059], [0.087, 7.43, 3.08], [2.046, 8.744, 2.964], [1.94, 10.352, 1.203], [0.023, 5.91, 5.147], [8.282, 7.297, 7.282], [1.917, 8.868, 7.482], [2.07, 10.249, 5.097], [4.138, 11.718, 1.058], [4.184, 1.498, 3.085], [6.289, 2.9, 3.092], [6.279, 4.405, 1.079], [4.28, 0.122, 5.21], [4.184, 1.493, 7.337], [6.277, 2.955, 7.32], [6.282, 4.371, 5.168], [4.145, 5.744, 1.201], [4.055, 7.468, 3.07], [6.253, 8.853, 3.078], [6.379, 10.446, 1.068], [4.131, 5.775, 5.009], [4.206, 7.342, 7.29], [6.413, 9.015, 7.298], [6.272, 10.342, 5.153], [0.011, 11.766, 9.402], [8.304, 1.389, 11.295], [2.039, 2.85, 11.425], [2.04, 4.357, 9.386], [8.225, 0.169, 13.524], [8.313, 1.384, 15.773], [2.057, 2.897, 15.622], [2.033, 4.325, 13.496], [0.009, 5.886, 9.382], [0.087, 7.43, 11.403], [2.046, 8.744, 11.287], [1.94, 10.352, 9.526], [0.023, 5.91, 13.47], [8.282, 7.297, 15.605], [1.917, 8.868, 15.806], [2.07, 10.249, 13.42], [4.138, 11.718, 9.381], [4.184, 1.498, 11.408], [6.289, 2.9, 11.415], [6.279, 4.405, 9.402], [4.28, 0.122, 13.534], [4.184, 1.493, 15.66], [6.277, 2.955, 15.644], [6.282, 4.371, 13.491], [4.145, 5.744, 9.525], [4.055, 7.468, 11.393], [6.253, 8.853, 11.401], [6.379, 10.446, 9.391], [4.131, 5.775, 13.332], [4.206, 7.342, 15.614], [6.413, 9.015, 15.621], [6.272, 10.342, 13.476], [8.318, 11.725, 17.653], [8.314, 1.456, 19.784], [2.123, 2.946, 19.747], [2.087, 4.427, 17.684], [0.001, 11.735, 21.927], [8.313, 1.459, 23.987], [2.083, 2.908, 24.022], [2.086, 4.422, 21.894], [8.32, 5.89, 17.694], [8.316, 7.366, 19.781], [2.08, 8.831, 19.79], [2.09, 10.282, 17.688], [8.281, 5.927, 21.884], [8.316, 7.365, 23.989], [2.086, 8.821, 23.98], [2.09, 10.283, 21.891], [4.167, 11.762, 17.692], [4.171, 1.452, 19.783], [6.201, 2.983, 19.788], [6.236, 4.423, 17.685], [4.161, 0.002, 21.887], [4.17, 1.456, 23.987], [6.239, 2.946, 23.983], [6.235, 4.42, 21.894], [4.164, 5.899, 17.688], [4.168, 7.366, 19.78], [6.242, 8.84, 19.784], [6.233, 10.283, 17.688], [4.202, 5.936, 21.89], [4.167, 7.365, 23.989], [6.236, 8.831, 23.986], [6.233, 10.284, 21.891], [8.318, 11.725, 26.034], [8.314, 1.456, 28.166], [2.123, 2.946, 28.129], [2.087, 4.427, 26.066], [0.001, 11.735, 30.309], [8.313, 1.459, 32.369], [2.083, 2.908, 32.404], [2.086, 4.422, 30.275], [8.32, 5.89, 26.076], [8.316, 7.366, 28.162], [2.08, 8.831, 28.171], [2.09, 10.282, 26.069], [8.281, 5.927, 30.266], [8.316, 7.365, 32.371], [2.086, 8.821, 32.362], [2.09, 10.283, 30.273], [4.167, 11.762, 26.073], [4.171, 1.452, 28.165], [6.201, 2.983, 28.169], [6.236, 4.423, 26.067], [4.161, 0.002, 30.269], [4.17, 1.456, 32.368], [6.239, 2.946, 32.364], [6.235, 4.42, 30.275], [4.164, 5.899, 26.07], [4.168, 7.366, 28.162], [6.242, 8.84, 28.165], [6.233, 10.283, 26.069], [4.202, 5.936, 30.272], [4.167, 7.365, 32.37], [6.236, 8.831, 32.368], [6.233, 10.284, 30.273]]}, "superlattice_after_relaxing": {"cell_A": [[8.323, 0.0, 0.0], [0.0, 11.77, 0.0], [0.0, 0.0, 33.41]], "symbols": ["Zn", "S", "Cd", "S", "Cd", "S", "Cd", "S", "Cd", "S", "Zn", "S", "Cd", "S", "Cd", "Te", "Cd", "S", "Cd", "S", "Cd", "S", "Cd", "S", "Cd", "S", "Cd", "S", "Cd", "Te", "Cd", "S", "Zn", "S", "Cd", "S", "Cd", "S", "Cd", "S", "Cd", "S", "Zn", "S", "Cd", "S", "Cd", "Te", "Cd", "S", "Cd", "S", "Cd", "S", "Cd", "S", "Cd", "S", "Cd", "S", "Cd", "Te", "Cd", "S", "In", "As", "In", "P", "In", "P", "In", "As", "In", "P", "In", "P", "In", "P", "In", "P", "In", "P", "In", "P", "In", "P", "In", "P", "In", "P", "In", "P", "In", "P", "In", "P", "In", "As", "In", "P", "In", "P", "In", "As", "In", "P", "In", "P", "In", "P", "In", "P", "In", "P", "In", "P", "In", "P", "In", "P", "In", "P", "In", "P", "In", "P", "In", "P"], "positions_A": [[0.019, 11.669, 1.015], [8.301, 1.305, 2.923], [2.05, 2.764, 3.055], [2.078, 4.336, 1.04], [8.232, 0.096, 5.157], [8.316, 1.305, 7.403], [2.063, 2.817, 7.259], [2.035, 4.231, 5.129], [0.018, 5.881, 0.944], [0.088, 7.316, 3.064], [2.049, 8.62, 2.885], [1.961, 10.203, 1.091], [0.028, 5.816, 5.131], [8.29, 7.218, 7.257], [1.924, 8.799, 7.4], [2.069, 10.165, 4.998], [4.136, 11.666, 1.008], [4.193, 1.413, 3.066], [6.284, 2.837, 3.007], [6.247, 4.382, 0.99], [4.28, 0.035, 5.189], [4.187, 1.408, 7.311], [6.278, 2.876, 7.264], [6.287, 4.279, 5.103], [4.145, 5.863, 0.916], [4.06, 7.357, 2.993], [6.255, 8.734, 3.069], [6.362, 10.311, 1.039], [4.132, 5.676, 4.93], [4.206, 7.259, 7.21], [6.414, 8.93, 7.253], [6.279, 10.263, 5.111], [0.011, 11.684, 9.35], [8.305, 1.317, 11.226], [2.049, 2.764, 11.368], [2.047, 4.284, 9.34], [8.224, 0.084, 13.438], [8.295, 1.479, 15.587], [2.081, 2.987, 15.65], [2.032, 4.258, 13.421], [0.011, 5.81, 9.361], [0.089, 7.356, 11.385], [2.045, 8.679, 11.235], [1.942, 10.27, 9.461], [0.025, 5.837, 13.456], [8.284, 7.204, 15.637], [1.918, 8.821, 15.827], [2.059, 10.148, 13.391], [4.142, 11.641, 9.36], [4.188, 1.402, 11.405], [6.284, 2.822, 11.364], [6.277, 4.328, 9.348], [4.271, 0.02, 13.537], [4.181, 1.475, 15.634], [6.235, 3.049, 15.666], [6.276, 4.318, 13.42], [4.148, 5.684, 9.459], [4.055, 7.402, 11.34], [6.255, 8.781, 11.363], [6.38, 10.362, 9.347], [4.123, 5.686, 13.253], [4.192, 7.255, 15.548], [6.396, 8.954, 15.628], [6.273, 10.25, 13.449], [8.31, 11.833, 17.732], [8.315, 1.546, 19.86], [2.119, 3.026, 19.794], [2.071, 4.45, 17.712], [-0.002, 11.802, 21.987], [8.311, 1.537, 24.043], [2.079, 2.991, 24.063], [2.088, 4.513, 21.937], [8.313, 5.887, 17.824], [8.318, 7.477, 19.809], [2.075, 8.956, 19.845], [2.068, 10.406, 17.754], [8.281, 6.019, 21.913], [8.314, 7.448, 24.022], [2.082, 8.902, 24.047], [2.091, 10.365, 21.968], [4.174, 11.812, 17.749], [4.169, 1.535, 19.818], [6.204, 3.053, 19.879], [6.249, 4.438, 17.773], [4.159, 0.083, 21.923], [4.169, 1.539, 24.019], [6.239, 3.028, 24.037], [6.23, 4.517, 21.961], [4.167, 5.835, 17.932], [4.164, 7.483, 19.859], [6.245, 8.958, 19.792], [6.256, 10.386, 17.685], [4.198, 6.041, 21.963], [4.166, 7.454, 24.061], [6.236, 8.916, 24.029], [6.228, 10.362, 21.931], [8.316, 11.812, 26.104], [8.315, 1.54, 28.24], [2.121, 3.035, 28.182], [2.083, 4.503, 26.111], [0.001, 11.822, 30.389], [8.324, 1.37, 32.562], [2.058, 2.845, 32.391], [2.084, 4.485, 30.355], [8.318, 5.967, 26.1], [8.315, 7.431, 28.186], [2.081, 8.894, 28.218], [2.087, 10.364, 26.13], [8.276, 5.99, 30.287], [8.314, 7.427, 32.369], [2.066, 8.859, 32.316], [2.091, 10.38, 30.294], [4.165, 11.843, 26.105], [4.169, 1.541, 28.185], [6.202, 3.064, 28.22], [6.237, 4.5, 26.12], [4.162, 0.094, 30.284], [4.168, 1.457, 32.42], [6.271, 2.87, 32.352], [6.239, 4.467, 30.349], [4.162, 5.969, 26.122], [4.168, 7.423, 28.214], [6.24, 8.906, 28.201], [6.233, 10.365, 26.115], [4.208, 6.012, 30.339], [4.173, 7.474, 32.403], [6.261, 8.887, 32.332], [6.234, 10.381, 30.286]]}, "run_times": ["r²SCAN+rVV10 relaxation of a strained layer in VASP, 2 runs (32 atoms): 1,317 to 2,497 s each on 16 vCPUs (AMD EPYC, Intel Xeon).", "r²SCAN and HSE06 levels of a strained layer in VASP, 2 runs (32 atoms): 2,314 to 2,522 s each on 16 vCPUs (AMD EPYC).", "r²SCAN levels of a strained layer, without and with spin–orbit coupling, in VASP, 2 runs (32 atoms): 808 to 820 s each on 16 vCPUs (AMD EPYC).", "r²SCAN relaxation of the superlattice in VASP (128 atoms): 2,079 s on 60 vCPUs (Intel Xeon)."]}